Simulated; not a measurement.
{"formula": "TiOF", "space_group": "P4_12_12", "property": "band gap", "method": {"name": "HSE06, without phonons or spin–orbit coupling", "program": "dft", "known_error": "In our tests on seven magnetic oxides of Ti or V, HSE06's gap was 0.9 to 2.2 eV wider than the measured one."}, "notes": ["The least direct gap is taken within one spin.", "HSE06's band edges were sought on its k-mesh, at points where the ground state's bands lie at or near their edges, and where its own levels pointed to a narrower gap. So a place that symmetry doesn't fix is usually taken from those bands, and is only rough.", "Excitations within a partly filled d shell can absorb light far below this gap.", "Coordinates of k are in the reciprocal axes of the conventional cell.", "The remaining notes are on the crystal's structure and ground state.", "r²SCAN+U can choose the wrong magnetic order, or give one to a crystal that really has none.", "A U can give moments to a compound with one d electron that really has none, as it does the metal SrVO₃, and VO₂, whose ions really pair."], "values": {"band_gap_eV": 2.65, "gap_type": "indirect, but nearly direct", "valence_top_at": "near k = (0.45, 0.02, 0.29)", "conduction_bottom_at": "near k = (0.45, 0, 0)", "least_direct_gap_eV": 2.67, "least_direct_gap_at": "near k = (0.45, 0, 0)", "sizes_of_the_largest_moments_within_atomic_spheres_μB": {"Ti": 0.67}}, "structure": {"cell": {"a": 4.686, "c": 6.414}, "sites": [["Ti", "4a", 0.0357, 0.0357, 0], ["O", "4a", 0.3127, 0.3127, 0], ["F", "4a", 0.7058, 0.7058, 0]], "relaxed_in": "r²SCAN+U (U = 1.4 eV on Ti)", "starting_structure": "a calculated one from the Open Quantum Materials Database"}, "ground_state": {"method": "r²SCAN+U", "program": "dft", "energy_above_hull_meV_per_atom": 23, "band_gap_eV": 1.64, "magnetic_order": "ferromagnetic"}, "notes_on_the_results": {"notes": ["At their nearest, the two edges' k-points lie 0.29 Å⁻¹ apart.", "Both edges belong to the majority spin.", "The remaining notes are on the crystal's structure and ground state.", "The crystal lies 23 meV per atom above another structure of this formula, one from our own calculations in space group Pmn2_1."]}, "run_times": {"this_property": ["HSE06 single point with band energies (12 atoms, 64 k-points, bands at 2 k-points, spin-polarised): 38 s on 16 vCPUs (Intel Xeon)."]}}